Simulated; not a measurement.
{"formula": "CdGeN2", "space_group": "I-42d", "property": "point defect", "of": {"defect": "interstitial H"}, "method": {"name": "r²SCAN supercell at one k-point, searched from several starting structures in PBEsol, corrected for its size, and set against HSE06's band edges", "program": "VASP 6.6.1, with our DFT code for the band edges and the permittivity, and pydefect 0.10.1 for the correction", "known_error": "Hydrogen's levels were 0.07 eV from measured ones on average in eight semiconductors; formation energies were 0.5 eV off for Schottky and Frenkel pairs, nearly all in halides, and a like calculation of neutral oxygen vacancies was 0.8 eV off."}, "notes": ["Charges from +1 to −1 were calculated, in a supercell of 64 atoms whose images lie 9.8 Å apart. There, at one mean-value k-point, away from Γ, VASP relaxed ten defect structures with PBEsol, and then, with r²SCAN, the best at each charge that the defect held. A relaxation stops, often at its first step in the second functional, once it is predicted to gain under 4 meV more in the first or 8 meV in the second, and that gain is counted. One that runs out of steps may have up to 50 meV left. The size correction (after Kumagai and Oba) uses a static permittivity of 11.3 to 12.5 by axis.", "Only its likeliest places were calculated, so a lower one may have been missed. Only the nearest neighbours are listed, so longer bonds may be left out.", "The remaining notes are on the crystal's structure and ground state.", "The gap in r²SCAN is typically 20 to 30% too narrow, by our tests."], "caution": "Some of these results are doubtful; see the notes after them.", "structure": {"cell": {"a": 4.92, "c": 8.624}, "sites": [["Cd", "4a", 0, 0, 0], ["Ge", "4b", 0, 0, 0.5], ["N", "8d", 0.3186, 0.25, 0.125]], "relaxed_in": "r²SCAN", "starting_structure": "a calculated one from the Materials Project"}, "values": {"host_band_gap_eV": 2.02, "stable_charges": [1, 0], "transition_levels": [{"charges": "+1/0", "above_valence_band_eV": 2.01, "below_conduction_band_eV": 0.02, "kind": "shallow donor"}], "formation_energy_with_fermi_level_at_valence_band_top_eV": {"+1": -0.63, "0": 1.38}, "formation_energy_with_fermi_level_in_mid_gap_eV": 0.38, "growth_for_these_energies": {"favours_the_defect": "most", "chemical_potentials_from_elements_at_0_K_eV": {"H": -0.71}, "in_equilibrium_with": ["H₂ gas at 1000 K and 1 bar"]}}, "ground_state": {"method": "r²SCAN", "program": "our DFT code", "energy_above_hull_meV_per_atom": 10, "magnetic_order": "none"}, "notes_on_the_results": {"notes": ["Aligned by the mean electrostatic potential, HSE06's valence-band top lies 0.55 eV below r²SCAN's, and its conduction-band bottom 0.21 eV above r²SCAN's, whose gap is 1.27 eV with the supercell's settings. Unless it is said below, a deep level stays put while those edges move, so its depth changes by that edge's shift.", "The level (+1/0) is shallow: no deeper state of its electron was found by a search that began in PBEsol, and a hydrogen-like model with a calculated band mass of 0.16 free-electron masses binds it by roughly 0.016 eV.", "At a charge of +1, it has 1 N at 1.05 Å.", "With the Fermi level at the valence-band top, the formation energy is 5.31 eV at a charge of −1. By these runs that charge is never stable, and in a larger cell the defect may not keep it.", "H₂ is taken as no richer than at 1000 K and 1 bar, and all else is at 0 K. With the Fermi level less than 0.63 eV above the valence-band top its energy is below zero, so it would form until it had pushed the Fermi level back.", "The remaining notes are on the crystal's structure and ground state.", "The crystal lies 10 meV per atom above another structure of this formula, one from the Materials Project in space group Pna2_1."]}, "run_times": {"this_property": ["Our DFT code, r²SCAN single point (8 atoms, 5×5×5 k-mesh): 8 s on 4 vCPUs (AMD EPYC).", "Our DFT code, HSE06 single point with band energies (8 atoms, 128 k-points, bands at 1 k-point): 18 s on 16 vCPUs (AMD EPYC).", "Our DFT code, r²SCAN single point with band energies (8 atoms, 6×6×6 k-mesh, bands at 4 k-points): 10 s on 4 vCPUs (AMD EPYC).", "Our DFT code, r²SCAN DFPT Γ-point phonons, permittivity and Born charges with their ground state (8 atoms, 200 k-points, 600-point k-mesh for the density and further k-points of its own for the field's response): 42 s on 16 vCPUs (AMD EPYC).", "pydefect, finite-size charge corrections, 10 runs: 2 to 3 s each on 4 vCPUs (AMD EPYC), summing to 21 s.", "Its runs, timed or not, include those on the perfect crystal, and any on an element, but not those behind its hull of competing phases."]}}